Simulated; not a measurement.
{"formula": "CaEu2SbO6", "space_group": "P2_1/c", "property": "orbital make-up of the electronic states", "method": {"name": "r²SCAN, with Löwdin's projections of the states", "program": "our DFT code", "known_error": "In our tests on 61 crystals, our DFT code and VASP agreed within 0.05 eV on a centre and 1 point on a share nine times in ten, but another choice of orbitals often changes a share by 10 to 60% of itself, and typically moves a centre by 0.1 eV, or by 0.3 for an early metal's d and 0.7 for a metal's p."}, "notes": ["Our DFT code projects the states on free atoms' orbitals, made orthogonal by Löwdin's method, and our own script averages over energy, so counts and shares are approximate.", "A shell's centre is the mean energy of the middle 80% of its filled states, over all its element's atoms, and its marks are the means around their 10% and 90% points. Its count includes its share of the bonds, so a formally empty shell has one too.", "What a shell has below the lowest energy that is counted, as in the 2s bands of N, O and F, is left out, so its count can be short.", "Energies are from the Fermi level, and states are counted down to −12 eV, or −17 for Sb 5s. A shell may have gaps between its marks, so its centre is a mean and needn't be a level. Weight in a distant band can pull a mark far out, and the centre too.", "Densities of states are of both spins, and are converged to about 5%, except beside narrow peaks and in dips. Those at the Fermi level are averaged over about 0.1 eV, so beside a steep edge they take in its tail.", "The rest of the states lies in shells that aren't named, such as most elements' outer s, or in no orbital, as between the atoms. Most metals' empty p shells aren't projected on, so their neighbours' counts and shares take in part of that weight.", "The empty d shell of Ca is projected on for the shares, and not for the counts.", "The d shells of Ca and Eu are wide enough to take in part of the neighbours' states, so their weight in the filled states and at the Fermi level can be too high.", "These states are calculated without spin–orbit coupling, which would split Eu 4f and Sb 5p.", "The remaining notes are on the crystal's structure and ground state.", "r²SCAN can make the volume of a compound of divalent Eu 5% too small. It also binds trivalent Eu too weakly, by about 0.6 eV for each Eu atom beyond its usual error, in our test against measurement.", "r²SCAN can choose the wrong magnetic order in a metal."], "caution": "The crystal's structure or ground state is in some doubt; see the notes after the results.", "values": {"filled_shells": {"Eu 5d": {"electrons_per_atom": 1.0, "centre_eV": -4.27, "lower_mark_eV": -6.3, "upper_mark_eV": -3.0}, "Eu 4f": {"electrons_per_atom": 6.5, "centre_eV": -0.69, "lower_mark_eV": -1.1, "upper_mark_eV": -0.3}, "Sb 5s": {"electrons_per_atom": 0.6, "centre_eV": -9.32, "lower_mark_eV": -9.4, "upper_mark_eV": -9.1}, "Sb 5p": {"electrons_per_atom": 1.0, "centre_eV": -6.17, "lower_mark_eV": -6.4, "upper_mark_eV": -5.7}, "O 2p": {"electrons_per_atom": 5.0, "centre_eV": -3.91, "lower_mark_eV": -6.3, "upper_mark_eV": -2.8}}, "states_at_the_fermi_level_per_eV_per_atom": 1.04, "mean_states_per_eV_per_atom_in_ranges_from_the_fermi_level": {"−1.5 to 0 eV": 0.87, "−0.3 to 0 eV": 0.33, "0 to 0.3 eV": 0.33, "0 to 1.5 eV": 0.067}, "shares_at_the_fermi_level_percent": {"Eu 4f": 96, "O 2p": 3, "the rest": 1}, "states_at_the_fermi_level_per_eV_per_atom_of_its_element": {"Ca 3d": 0.01, "Eu 5d": 0.016, "Eu 4f": 5.0, "Sb 5s": 0.002, "Sb 5p": 0.004, "O 2p": 0.051}}, "structure": {"cell": {"a": 5.675, "b": 5.908, "c": 9.959, "beta": 124.93}, "sites": [["Ca", "2a", 0, 0, 0], ["Eu", "4e", 0.2615, 0.0537, 0.7475], ["Sb", "2d", 0.5, 0, 0.5], ["O", "4e", 0.1601, 0.0469, 0.2699], ["O", "4e", 0.2655, 0.6806, 0.0509], ["O", "4e", 0.3888, 0.2191, 0.0637]], "relaxed_in": "r²SCAN", "starting_structure": "a guess, made by putting other elements into another crystal's structure, and relaxing or resizing it with learned potentials"}, "ground_state": {"method": "r²SCAN", "program": "our DFT code", "energy_above_hull_meV_per_atom": 0, "magnetic_order": "antiferromagnetic", "kind_of_order_is_decided_in_this_method": false}, "notes_on_the_results": {"notes": ["Within 1.5 eV of the Fermi level the density of states, per eV and atom and averaged over about 0.1 eV, is highest (3.01) at −0.90 eV. It stays above half of that from −1.03 to −0.83 eV. Within 1.5 eV of the Fermi level it is lowest (0.000) at +1.20 eV.", "The remaining notes are on the crystal's structure and ground state.", "Its Eu has a moment of about 6 μB, which marks it as trivalent, or nearly so. The real trivalent ion has no moment in its ground state, since its orbital moment, which is left out here, cancels its spin. r²SCAN also puts its one empty majority-spin 4f level at or just above the Fermi level, which closes any real gap or makes it far too narrow.", "The magnetic order is undecided, since the lowest states are too close to rank with confidence.", "r²SCAN puts europium's filled 4f states too high, which often closes a gap. In that functional the crystal's electrons nearly fill whole bands, so the real one may well be a semiconductor."]}, "run_times": {"this_property": ["Our DFT code, r²SCAN single point with density of states, 2 runs (20 atoms, 180 k-points, 1,056-point k-mesh for the density of states, spin-polarised): 14 to 17 min each on 16 vCPUs (Intel Xeon).", "Of these, the runs added for the analysis of the shells (methods run: r²SCAN) used 3.7 vCPU-hours.", "Of these, the runs added for the analysis of the Fermi level (methods run: r²SCAN) used 4.5 vCPU-hours.", "A calculation may also rest on runs that weren't added for it."]}}